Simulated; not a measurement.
{"material": "amorphous SiO₂/largely crystalline HfO₂ with an oxide layer of 50% Ga and 50% Li", "family": "dipole layers between amorphous silica and largely crystalline hafnia", "design": {"dopant": "Li", "codopant": "Ga", "share": 50}, "added_cations_1e14_per_cm2": {"Ga": 3.63, "Li": 3.63}, "method": "Learned potentials made this structure. NEP89 quenched the two films, and PET-MAD relaxed them, and then, with every mass set to 25 u, melted the middle of the stack at 5000 K, held it at 3200 K for 4.5 ps, cooled it to 1400 K in 9 ps and then to 100 K, and relaxed it. r²SCAN at 500 eV (PAW, Γ point, dipole correction) then relaxed it for up to 12 steps, towards 0.12 eV/Å. Atoms tagged 0 stayed where the potentials put them, and those tagged 2 moved as one body. The undoped stacks' and crystalline oxides' values were calculated beforehand in the DFT code, with the same PAW files. A threshold shift is the vacuum step of a blank, which is the same stack with a layer of HfO₂, less this stack's.", "check_against_measurements": "This method missed its check: for six elements, differences between mean shifts were 0.32 V off, where 0.25 was allowed and predicting no change gives 0.44. That supports a large change's direction, and not its size. The other quantities are unchecked. No measured shift was compared for Ga. No measured shift was compared for Li.", "limits": "There is no silicon channel, gate metal or fixed charge, and the layer was put at the interface by hand. The potentials have no explicit long-range electrostatics. PET-MAD's energies favour large dipoles more than r²SCAN's do, so it probably exaggerates differences between layers. The slab's free faces can set its gap. The melt's height is fixed by an assumed volume for each oxide, which the added thickness mostly repeats.", "note": "This is one small glass. Its step scatters from glass to glass by 0.6 to 1.2 V, depending on the layer, so only the mean of many is a prediction. A state's shares are as the DFT code divides it among the atoms, and another division would give other shares.", "zero_of_the_shifts": "The blank only adds HfO₂ to HfO₂, which should shift nothing, yet its vacuum step lies 0.26 ± 0.05 V from that of the stack with no layer, for an unknown cause. So the zero of these shifts is unsure by about that much, and those from the blank were mostly more negative than the measured ones.", "threshold_shift_of_all_cells_V": {"mean": -0.603, "standard_error": 0.082, "cells": 127, "mean_from_the_stack_with_no_layer": -0.336}, "r2SCAN": {"vacuum_step_hafnia_less_silica_eV": -1.925, "slab_gap_eV": 4.074, "highest_filled_state_shares": {"Si": 0.02, "O": 0.94, "Hf": 0.03, "Ga": 0.0, "Li": 0.01}, "lowest_empty_state_shares": {"Si": 0.0, "O": 0.41, "Hf": 0.59, "Ga": 0.0, "Li": 0.0}, "threshold_shift_V": -0.096, "largest_force_left_eV_per_angstrom": 0.105, "dopants": {"Ga": {"effective_coordination_number": 3.95, "oxygen_bond_angstrom": 1.845, "share_of_its_oxygens_on_Si": 0.43, "share_of_its_oxygens_on_Hf": 0.71}, "Li": {"effective_coordination_number": 3.17, "oxygen_bond_angstrom": 1.983, "share_of_its_oxygens_on_Si": 0.5, "share_of_its_oxygens_on_Hf": 0.67}}, "Si_O_Si_bridges": 42, "oxygens_on_one_Si": 12, "O_O_bonds": 0}, "structure_from_the_learned_potentials": {"cell_angstrom": [10.5, 10.5, 28.0], "elements": "Si O O Si O O Si O O O O O O O O O O O Si Si O Si O O O O Si Si O O Si O O Si Si O Si O Si Si O O O O Si Si O O O O O O O Si Si O O O Si Si Si O O Si O O O Si O O O Si O Hf Hf O Hf O O O Hf O O Hf O O O O O O Hf Hf Hf O O O O Hf O Hf Hf O O Hf Hf O O Hf O Hf Hf O Hf O Hf O Hf O O O O O Hf O O Hf O O O Hf O O O O O O O O O O O Hf O Hf Ga O Li O O O O Ga O O Li Ga Ga O Li Li", "tags": "1101100101110010011011110110010001000101000001111001001000110110100010101112221221122122211212112222111212211222211211112211221211212112212211121111111111111111", "positions_angstrom": [[2.656, 8.635, 13.274], [3.604, 6.575, 9.936], [6.627, 9.704, 5.46], [0.066, 0.79, 11.396], [5.698, 6.229, 11.67], [6.718, 4.893, 7.654], [4.509, 2.993, 8.367], [5.899, 2.908, 9.204], [7.6, 8.615, 7.752], [1.213, 1.133, 12.486], [3.295, 5.17, 12.202], [7.059, 10.386, 10.061], [5.556, 5.339, 5.316], [1.045, 4.351, 5.977], [4.038, 9.865, 9.946], [8.348, 3.036, 8.317], [1.243, 9.675, 5.591], [7.298, 4.928, 10.111], [10.146, 6.12, 10.914], [0.204, 8.68, 6.367], [3.646, 7.732, 12.321], [7.455, 0.469, 11.62], [3.357, 10.12, 12.981], [0.44, 7.329, 10.14], [4.457, 6.346, 7.436], [9.073, 0.291, 11.86], [4.075, 6.395, 11.499], [7.862, 9.688, 6.536], [9.864, 2.401, 6.28], [10.062, 4.792, 9.944], [4.021, 10.445, 8.476], [7.293, 3.114, 5.869], [2.915, 6.08, 5.343], [0.445, 3.411, 9.834], [3.371, 5.82, 8.499], [4.822, 3.277, 6.787], [7.117, 3.914, 8.897], [9.051, 8.918, 9.886], [1.555, 5.878, 6.233], [7.105, 6.35, 10.841], [3.652, 4.265, 8.916], [3.831, 10.454, 5.356], [1.917, 5.953, 7.814], [3.85, 1.557, 8.566], [6.113, 4.17, 6.315], [1.793, 4.545, 12.148], [6.736, 7.74, 10.025], [8.633, 6.541, 11.432], [7.027, 1.949, 12.097], [1.891, 1.73, 6.209], [5.171, 9.845, 7.495], [1.736, 3.694, 10.774], [8.015, 0.734, 7.025], [0.844, 2.901, 6.713], [6.132, 8.703, 15.657], [9.223, 9.119, 5.859], [2.683, 10.059, 7.641], [0.941, 3.118, 8.327], [0.105, 8.821, 9.579], [7.567, 8.979, 9.353], [2.395, 0.167, 6.154], [0.624, 5.692, 12.146], [6.454, 9.933, 12.45], [8.362, 2.306, 6.846], [0.753, 10.103, 10.385], [4.749, 7.971, 5.437], [0.517, 7.113, 5.975], [4.431, 6.442, 5.822], [7.344, 1.73, 15.114], [0.293, 8.938, 7.974], [10.24, 2.086, 10.44], [5.069, 9.499, 5.896], [2.081, 0.536, 18.168], [6.156, 2.029, 18.559], [8.55, 0.64, 16.128], [3.676, 8.99, 20.864], [4.793, 7.241, 21.153], [6.158, 0.238, 22.625], [2.039, 3.438, 18.222], [3.674, 5.495, 20.865], [4.791, 0.24, 21.15], [0.077, 7.214, 18.916], [4.634, 1.887, 13.588], [7.456, 8.984, 22.254], [3.676, 1.992, 20.863], [2.723, 5.797, 17.624], [8.926, 5.487, 20.865], [6.202, 1.984, 20.667], [8.6, 0.234, 22.676], [5.312, 10.009, 15.151], [6.593, 9.109, 18.569], [2.208, 8.988, 22.258], [0.982, 5.282, 18.55], [3.352, 3.742, 22.677], [5.217, 8.601, 17.066], [7.679, 5.706, 16.656], [8.6, 3.733, 22.674], [4.79, 3.743, 21.151], [8.605, 7.236, 22.682], [7.453, 1.983, 22.251], [2.598, 1.893, 13.972], [9.582, 7.301, 15.009], [6.349, 4.386, 14.074], [2.205, 1.99, 22.253], [0.314, 8.769, 14.731], [0.909, 3.741, 22.627], [8.927, 8.984, 20.864], [0.996, 9.156, 18.538], [7.678, 7.371, 18.54], [10.044, 7.236, 21.156], [10.04, 3.735, 21.151], [0.956, 8.979, 20.674], [7.456, 5.485, 22.254], [9.747, 10.408, 14.786], [3.667, 0.052, 17.029], [3.357, 7.243, 22.684], [0.599, 1.955, 18.479], [5.082, 7.106, 19.067], [2.433, 8.28, 14.845], [5.03, 0.091, 18.978], [6.204, 8.982, 20.67], [6.164, 7.236, 22.627], [3.703, 3.86, 17.186], [10.181, 3.747, 19.079], [6.159, 3.739, 22.625], [2.205, 5.491, 22.257], [9.817, 1.979, 16.958], [0.952, 1.984, 20.669], [5.131, 5.47, 16.837], [9.218, 7.076, 16.947], [6.203, 5.486, 20.669], [2.811, 8.692, 17.77], [0.953, 5.484, 20.671], [10.221, 0.176, 19.086], [2.903, 3.37, 15.485], [3.351, 0.242, 22.675], [8.925, 1.983, 20.861], [7.429, 0.458, 18.076], [0.914, 7.235, 22.632], [0.91, 0.24, 22.626], [10.485, 8.83, 16.878], [6.503, 5.471, 18.454], [4.944, 3.84, 19.006], [10.041, 0.235, 21.152], [6.463, 2.639, 13.743], [1.096, 8.73, 12.834], [2.631, 10.301, 11.085], [4.656, 1.946, 17.174], [1.56, 3.634, 13.438], [6.066, 7.375, 14.799], [7.576, 9.073, 16.346], [5.076, 0.086, 13.433], [2.597, 0.637, 15.494], [10.37, 5.416, 16.936], [5.351, 9.089, 10.929], [3.903, 7.199, 17.655], [6.39, 5.634, 15.304], [7.355, 3.611, 18.29], [8.995, 3.828, 17.321], [1.362, 4.511, 15.099]]}, "structure_after_r2SCAN": {"cell_angstrom": [10.5, 10.5, 28.0], "elements": "Si O O Si O O Si O O O O O O O O O O O Si Si O Si O O O O Si Si O O Si O O Si Si O Si O Si Si O O O O Si Si O O O O O O O Si Si O O O Si Si Si O O Si O O O Si O O O Si O Hf Hf O Hf O O O Hf O O Hf O O O O O O Hf Hf Hf O O O O Hf O Hf Hf O O Hf Hf O O Hf O Hf Hf O Hf O Hf O Hf O O O O O Hf O O Hf O O O Hf O O O O O O O O O O O Hf O Hf Ga O Li O O O O Ga O O Li Ga Ga O Li Li", "tags": "1101100101110010011011110110010001000101000001111001001000110110100010101112221221122122211212112222111212211222211211112211221211212112212211121111111111111111", "positions_angstrom": [[2.64, 8.445, 13.198], [3.636, 6.55, 9.947], [6.627, 9.704, 5.46], [0.012, 0.662, 11.333], [5.743, 6.105, 11.664], [6.718, 4.893, 7.654], [4.509, 2.993, 8.367], [5.893, 2.922, 9.209], [7.6, 8.615, 7.752], [1.132, 0.95, 12.452], [3.341, 5.02, 12.155], [7.055, 10.274, 9.974], [5.556, 5.339, 5.316], [1.045, 4.351, 5.977], [4.035, 9.837, 9.934], [8.348, 3.036, 8.317], [1.243, 9.675, 5.591], [7.375, 4.876, 10.121], [10.192, 6.024, 10.92], [0.204, 8.68, 6.367], [3.736, 7.583, 12.345], [7.426, 0.293, 11.526], [3.284, 9.948, 12.884], [0.468, 7.21, 10.093], [4.457, 6.346, 7.436], [9.034, 0.147, 11.791], [4.124, 6.259, 11.49], [7.862, 9.688, 6.536], [9.864, 2.401, 6.28], [10.064, 4.694, 9.972], [4.021, 10.445, 8.476], [7.293, 3.114, 5.869], [2.915, 6.08, 5.343], [0.435, 3.317, 9.835], [3.371, 5.82, 8.499], [4.822, 3.277, 6.787], [7.117, 3.914, 8.897], [9.052, 8.755, 9.891], [1.555, 5.878, 6.233], [7.16, 6.272, 10.871], [3.652, 4.265, 8.916], [3.831, 10.454, 5.356], [1.917, 5.953, 7.814], [3.85, 1.557, 8.566], [6.113, 4.17, 6.315], [1.836, 4.396, 12.122], [6.757, 7.622, 10.01], [8.69, 6.474, 11.463], [6.974, 1.768, 11.942], [1.891, 1.73, 6.209], [5.171, 9.845, 7.495], [1.749, 3.556, 10.747], [8.015, 0.734, 7.025], [0.844, 2.901, 6.713], [6.067, 8.22, 15.439], [9.223, 9.119, 5.859], [2.683, 10.059, 7.641], [0.941, 3.118, 8.327], [0.102, 8.703, 9.559], [7.582, 8.864, 9.341], [2.395, 0.167, 6.154], [0.692, 5.573, 12.128], [6.449, 9.725, 12.35], [8.362, 2.306, 6.846], [0.734, 9.99, 10.355], [4.749, 7.971, 5.437], [0.517, 7.113, 5.975], [4.431, 6.442, 5.822], [7.255, 1.278, 14.956], [0.293, 8.938, 7.974], [10.222, 1.972, 10.391], [5.069, 9.499, 5.896], [2.021, -0.064, 17.954], [6.106, 1.453, 18.326], [8.458, 0.144, 15.926], [3.639, 8.38, 20.633], [4.756, 6.632, 20.921], [6.122, -0.371, 22.394], [2.002, 2.865, 18.081], [3.638, 4.885, 20.633], [4.754, -0.369, 20.919], [0.018, 6.611, 18.68], [4.617, 1.593, 13.527], [7.42, 8.374, 22.022], [3.639, 1.383, 20.631], [2.674, 5.244, 17.473], [8.89, 4.878, 20.633], [6.166, 1.375, 20.435], [8.564, -0.375, 22.444], [5.216, 9.534, 14.991], [6.545, 8.536, 18.335], [2.171, 8.379, 22.026], [0.924, 4.688, 18.332], [3.315, 3.133, 22.445], [5.178, 8.004, 16.836], [7.646, 5.177, 16.437], [8.564, 3.123, 22.443], [4.754, 3.134, 20.919], [8.569, 6.627, 22.45], [7.416, 1.374, 22.02], [2.568, 1.594, 13.852], [9.561, 6.768, 14.785], [6.378, 4.036, 13.852], [2.169, 1.381, 22.021], [0.229, 8.307, 14.533], [0.873, 3.131, 22.395], [8.891, 8.374, 20.632], [0.97, 8.572, 18.32], [7.642, 6.812, 18.324], [10.008, 6.626, 20.925], [10.004, 3.126, 20.92], [0.92, 8.37, 20.442], [7.419, 4.875, 22.022], [9.615, 9.887, 14.575], [3.588, -0.495, 16.765], [3.32, 6.633, 22.452], [0.56, 1.361, 18.251], [5.049, 6.529, 18.848], [2.404, 8.093, 14.77], [4.992, -0.501, 18.751], [6.167, 8.373, 20.438], [6.127, 6.627, 22.395], [3.657, 3.329, 17.06], [10.118, 3.157, 18.843], [6.123, 3.129, 22.393], [2.168, 4.882, 22.025], [9.793, 1.42, 16.724], [0.916, 1.375, 20.437], [5.08, 4.962, 16.642], [9.215, 6.499, 16.705], [6.167, 4.876, 20.437], [2.786, 8.114, 17.594], [0.917, 4.875, 20.439], [10.175, -0.415, 18.857], [2.802, 2.956, 15.393], [3.315, -0.368, 22.444], [8.888, 1.374, 20.629], [7.39, -0.09, 17.874], [0.877, 6.626, 22.4], [0.873, -0.369, 22.395], [10.46, 8.269, 16.658], [6.487, 4.922, 18.243], [4.916, 3.26, 18.805], [10.005, -0.375, 20.92], [6.43, 2.297, 13.613], [1.104, 8.412, 12.689], [2.585, 10.201, 11.022], [4.58, 1.385, 16.983], [1.598, 3.439, 13.367], [6.015, 6.92, 14.546], [7.507, 8.579, 16.128], [5.043, -0.195, 13.332], [2.517, 0.304, 15.35], [10.373, 4.829, 16.662], [5.308, 8.908, 10.816], [3.874, 6.634, 17.43], [6.319, 5.215, 15.126], [7.296, 3.05, 18.043], [8.964, 3.232, 17.083], [1.184, 4.106, 15.088]]}, "run_times": ["melt and quench of 2 cells with the learned potential PET-MAD, 64 runs (160 atoms): 3,092 to 6,317 s each on 4 vCPUs (AMD EPYC, Intel Xeon).", "r²SCAN relaxation, 128 runs (160 atoms): 94 to 675 s each on 16 vCPUs (AMD EPYC, Intel Xeon).", "HSE06 single point, 4 runs (160 atoms): 408 to 799 s each on 16 vCPUs (AMD EPYC, Intel Xeon)."]}